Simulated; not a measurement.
{"reaction": "Ni(CO)3(PH3) → Ni(CO)2(PH3) + CO", "what": "Loss of CO from tricarbonyl(phosphine)nickel as a neutral molecule, in the gas", "ligands": {"CO": "carbonyl", "PH3": "phosphine"}, "about": "Each species is calculated as one uncharged molecule in vacuum, in its lowest form found, whatever its form in a real solid, liquid or vapour. Molecules are chosen to fill series, and some have never been made.", "series": ["Loss of CO from Ni(CO)3Z (Z neutral) as a neutral molecule, in the gas"], "method": {"program": "The DFT code, in Gaussian basis sets, with all electrons and scalar relativity (X2C).", "structures": "Shapes, conformers and spins were searched with the learned potential OrbMol-v2. The lowest few of each spin were then relaxed in PBE0-D3(BJ), which also gave the harmonic vibrations. That used x2c-TZVPPall on C and H, and the energies' basis on other atoms.", "energies": "Single points on those structures, each with a search for lower electronic states, in x2c-TZVPPall (quadruple zeta from K on) with added diffuse functions, and with no counterpoise correction. Open shells are unrestricted, and so is a singlet where that lowers it. Each species has the spin that is lowest in ωB97M-V, which is the main method. ωB97M(2) is a double hybrid.", "CCSD(T)": "On restricted Hartree–Fock orbitals, in x2c-TZVPPall, plus MP2's change on going to x2c-QZVPPall with added diffuse functions. Hf to Hg instead have cc-pwCVTZ-PP and cc-pwCVQZ-PP, with core potentials. The valence is correlated, with any shells just under it, and the rest is frozen. It isn't extrapolated to a complete basis.", "thermal_terms": "An ideal gas at 1 bar, of rigid rotors with PBE0-D3(BJ)'s unscaled harmonic vibrations. The entropy of modes under about 100 cm⁻¹ is damped by Grimme's formula. Only one conformer counts, so entropies and free energies of floppy molecules are rough. All the methods share these terms, and the spin–orbit shift.", "charges_and_bond_orders": "Intrinsic charges and spin populations come from the DFT code's own form of intrinsic atomic orbitals, and bond orders are Wiberg–Mayer indices in similar orbitals.", "spin_orbit_coupling": "Only degenerate radicals' first-order lowering is counted, from their PBE0 orbitals, or for a free atom from the DFT code's built-in PBE atom."}, "check_against_measurements": "On 25 measured binding enthalpies of neutral ligands (mostly CO on transition metals, and amines and ethers on group 13), ωB97M-V is off by a mean of 13 kJ/mol (12%), and misses the marks that were set beforehand. Its changes between like molecules are 52% off, and 23 of the 27 clear ones have the right sign. The other methods' mean errors are PBE0-D3(BJ) 14% (a miss), r²SCAN-D4 17% (a miss), ωB97M(2) 27% (a miss), CCSD(T) 9.9% on 18. CCSD(T)'s leaves out 2 cases with a free Cu atom or opposed spins, withheld by a rule made after this check showed that such values can be far off.", "check_of_the_search": "Of 139 random reactions that were searched again, with 2.5 times the effort and other random starts, 0 of 263 species and 2 of 32 saddles came out over 4 kJ/mol lower. The largest fall in a barrier was 41 kJ/mol (13%). The reaction enthalpies moved by a mean of 0.1 kJ/mol (0.04%). That leaves out 1 whose repeat hadn't ended.", "doubts": ["Some of these results are doubtful; see the notes after them."], "products_less_reactants": {"enthalpy_at_298_K_kJ_per_mol": {"ωB97M-V": 102.9, "PBE0-D3(BJ)": 122.0, "r²SCAN-D4": 148.2, "ωB97M(2)": 161.5, "CCSD(T)": 130.3}, "agreement": "The 5 values agree on its sign. They span 59 kJ/mol, or 57% of ωB97M-V's.", "its_parts_kJ_per_mol": {"ωB97M-V electronic energy": 109.7, "spin–orbit shift": 0.0, "PBE0-D3(BJ) zero-point energy": -9.6, "heating to 298 K": 2.8}, "PBE0-D3(BJ)_entropy_at_298_K_J_per_mol_K": 158, "ωB97M-V_Gibbs_energy_at_1_bar_kJ_per_mol": {"298 K": 56, "500 K": 23, "700 K": -10}, "D3(BJ)_dispersion's_part_of_PBE0's_value_kJ_per_mol": 8.6}, "the_broken_bond_in_PBE0-D3(BJ)": {"ligand": "CO", "distances_Å": {"Ni–C": 1.788}, "bond_order": 0.65, "relaxed_force_constant_N_per_m": 245, "ligand's_intrinsic_charge_e": -0.22, "ligand's_Bader_charge_e": -0.17, "electronic_energy_to_part_the_unrelaxed_fragments_kJ_per_mol": 178, "their_relaxation_afterwards_kJ_per_mol": {"the rest": -48, "the ligand": -1}}, "repeat_with_ωB97M-V's_structures": {"reaction": {"enthalpy_at_298_K_kJ_per_mol": {"ωB97M-V": 103.6, "PBE0-D3(BJ)": 121.9, "r²SCAN-D4": 147.5, "ωB97M(2)": 161.7}, "change_from_the_first_kJ_per_mol": {"ωB97M-V electronic energy": 0.4, "zero-point energy": 0.4}}}, "ceilings_on_the_rate": {"method": "A rough ceiling, as no path was searched: the equilibrium constant, times the rate at which the two products would rejoin if every collision of hard spheres 5 Å across did so, and at most kT/h. A barrier to rejoining, a change of spin or the need to line up makes the real rate lower, perhaps by powers of ten. It's the forward rate alone, in the high-pressure limit, so a small molecule at a reactor's pressure can be far slower, and a surface far faster. The rates aren't checked against measurements, and an error of 10 kJ/mol changes one 8-fold at 300 °C. The methods share their entropies, whose error can be tenfold too, and isn't in the spread.", "200 °C": {"log10_of_the_rate_per_s": {"ωB97M-V": 6.9, "PBE0-D3(BJ)": 4.8, "r²SCAN-D4": 1.9, "ωB97M(2)": 0.4, "CCSD(T)": 3.9}, "spread_across_methods_in_powers_of_ten": 6.5, "in_ωB97M-V": {"set_by": "the products' parting", "ΔH_kJ_per_mol": 102, "log10_of_the_prefactor_of_exp(−ΔH/RT)_per_s": 18.1}}, "300 °C": {"log10_of_the_rate_per_s": {"ωB97M-V": 8.9, "PBE0-D3(BJ)": 7.1, "r²SCAN-D4": 4.7, "ωB97M(2)": 3.5, "CCSD(T)": 6.4}, "spread_across_methods_in_powers_of_ten": 5.3, "in_ωB97M-V": {"set_by": "the products' parting", "ΔH_kJ_per_mol": 101, "log10_of_the_prefactor_of_exp(−ΔH/RT)_per_s": 18.0}}, "400 °C": {"log10_of_the_rate_per_s": {"ωB97M-V": 10.2, "PBE0-D3(BJ)": 8.7, "r²SCAN-D4": 6.7, "ωB97M(2)": 5.7, "CCSD(T)": 8.1}, "spread_across_methods_in_powers_of_ten": 4.5, "in_ωB97M-V": {"set_by": "the products' parting", "ΔH_kJ_per_mol": 100, "log10_of_the_prefactor_of_exp(−ΔH/RT)_per_s": 18.0}}}, "species": [{"species": "Ni(CO)3(PH3)", "name": "tricarbonyl(phosphine)nickel", "formula": "C3H3NiO3P", "spin": "singlet", "starts_relaxed": {"by the learned potential": 16, "by DFT, until clearly higher": 2}, "in_PBE0-D3(BJ)": {"bonds_to_the_centre": [{"ligand": "CO", "count": 3, "distances_Å": {"Ni–C": 1.788}, "bond_order": 0.65, "relaxed_force_constant_N_per_m": 245, "ligand's_intrinsic_charge_e": -0.22}, {"ligand": "PH3", "count": 1, "distances_Å": {"Ni–P": 2.191}, "bond_order": 0.3, "relaxed_force_constant_N_per_m": 124, "ligand's_intrinsic_charge_e": 0.09}], "angles_degrees": {"C–Ni–C": [112], "C–Ni–P": [107]}, "centre's_charge_e": {"intrinsic": 0.58, "Bader": 0.36}, "dipole_moment_D": 2.86, "highest_filled_level_eV": -7.0, "orbital_gap_eV": 5.89, "zero_point_energy_kJ_per_mol": 135.5, "entropy_at_298_K_J_per_mol_K": 424, "strongest_harmonic_infrared_bands_[cm⁻¹,km/mol]": [[471, 102], [1022, 186], [2118, 2217], [2180, 276], [2443, 118]], "atoms_Å": "Ni 0.000 0.000 0.000; C -0.749 -1.617 0.140; O -1.228 -2.645 0.224; C -0.926 1.252 0.878; O -1.520 2.045 1.435; C 0.309 0.457 -1.700; O 0.499 0.751 -2.782; P 1.957 -0.131 0.977; H 2.056 -0.169 2.385; H 2.812 -1.228 0.729; H 2.929 0.874 0.777"}}, {"species": "Ni(CO)2(PH3)", "name": "dicarbonyl(phosphine)nickel", "formula": "C2H3NiO2P", "spin": "singlet", "starts_relaxed": {"by the learned potential": 16, "by DFT, until clearly higher": 1}, "in_PBE0-D3(BJ)": {"bonds_to_the_centre": [{"ligand": "CO", "count": 2, "distances_Å": {"Ni–C": 1.762}, "bond_order": 0.78, "relaxed_force_constant_N_per_m": 274, "ligand's_intrinsic_charge_e": -0.21}, {"ligand": "PH3", "count": 1, "distances_Å": {"Ni–P": 2.164}, "bond_order": 0.39, "relaxed_force_constant_N_per_m": 135, "ligand's_intrinsic_charge_e": 0.07}], "angles_degrees": {"C–Ni–C": [125], "C–Ni–P": [117, 118]}, "centre's_charge_e": {"intrinsic": 0.35, "Bader": 0.31}, "dipole_moment_D": 3.12, "highest_filled_level_eV": -6.65, "orbital_gap_eV": 4.56, "zero_point_energy_kJ_per_mol": 112.5, "entropy_at_298_K_J_per_mol_K": 384, "strongest_harmonic_infrared_bands_[cm⁻¹,km/mol]": [[496, 52], [1011, 153], [2093, 1507], [2154, 484], [2433, 108]], "atoms_Å": "Ni 0.000 0.000 0.000; C 0.489 1.623 0.478; O 0.796 2.682 0.768; C -1.149 -0.363 -1.285; O -1.890 -0.573 -2.126; P 0.946 -1.659 1.017; H 2.191 -2.062 0.483; H 1.366 -1.596 2.365; H 0.382 -2.954 1.095"}}, {"species": "CO", "name": "carbon monoxide", "formula": "CO", "smiles": "[C-]#[O+]", "spin": "singlet"}], "notes_on_the_results": {"doubts": ["ωB97M-V's reaction energy is 27 kJ/mol below CCSD(T)'s 137 (both electronic), so the main value is unsure.", "The DFT code warned of Ni(CO)3(PH3) in CCSD(T) (failed full ci check), so that method's value is less sure."]}, "run_times": ["search over shapes, conformers and spins, with the learned potential OrbMol-v2, 3 runs (2 to 11 atoms): 11 to 63 s each on 4 vCPUs (AMD EPYC, Intel Xeon).", "PBE0-D3(BJ) relaxations and vibrations, in the DFT code (11 atoms): 305 s on 8 vCPUs (AMD EPYC).", "single points in four functionals, with PBE0's charges and bond orders, in the DFT code, 2 runs (11 atoms): 56 to 61 s each on 8 vCPUs (AMD EPYC).", "PBE0-D3(BJ) relaxations and vibrations, in the DFT code, 2 runs (2 to 9 atoms): 6 to 179 s each on 4 vCPUs (AMD EPYC).", "single points in four functionals, with PBE0's charges and bond orders, in the DFT code, 4 runs (2 to 9 atoms): 9 to 118 s each on 4 vCPUs (AMD EPYC, Intel Xeon).", "CCSD(T) in a triple-zeta basis, and MP2 in a quadruple-zeta one, in the DFT code, 2 runs (9 to 11 atoms): 69 to 139 s each on 16 vCPUs (AMD EPYC).", "CCSD(T) in a triple-zeta basis, and MP2 in a quadruple-zeta one, in the DFT code (2 atoms): 3 s on 4 vCPUs (AMD EPYC).", "PBE0-D3(BJ) single points of the two unrelaxed fragments, in the DFT code (9 atoms): 13 s on 4 vCPUs (AMD EPYC).", "ωB97M-V relaxation and vibrations, in the DFT code, 2 runs (9 to 11 atoms): 231 to 577 s each on 8 vCPUs (AMD EPYC).", "ωB97M-V relaxation and vibrations, in the DFT code (2 atoms): 14 s on 4 vCPUs (AMD EPYC)."]}